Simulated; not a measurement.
{"formula": "FrK2PdF5", "space_group": "P4/mbm", "property": "relaxed structure and formation energy", "method": {"name": "r²SCAN", "program": "dft", "known_error": "On oxides and halides in our tests, it missed measured formation enthalpies by 0.07 eV per atom and volumes by 1% on average."}, "notes": ["A learned potential took the relaxation's first steps, and DFT finished it. No distortion of lower symmetry was looked for, except any that an order of spins or orbitals brings, so the crystal may be unstable against one.", "The values with spin–orbit coupling rest on a further run, with no atom moved. All the others leave it out.", "The hull is built from a list of measured and predicted phases of these elements, in the same method. Most of those were relaxed by a learned potential and then loosely by DFT, which in a few left the potential's cell as it was.", "A label such as F1 counts that element's sites, in the structure's order.", "Our list of phases has no other structure of this formula, so none was compared.", "Nearly all the compounds of Fr from which the hull is built are copies of like elements' compounds, so a missing competing phase is likelier than usual.", "Francium has no stable isotope, so this crystal is radioactive.", "In our tests on compounds of Rh, Ir, Pd, Pt or Au with oxygen or a halogen, the gap in r²SCAN was typically 30 to 50% narrower than HSE06's, which may itself be too wide.", "With spin–orbit coupling a gap in r²SCAN is usually too narrow, so it needn't be nearer the real one than the gap without."], "structure": {"cell": {"a": 7.39, "c": 6.225}, "sites": [["Fr", "2a", 0, 0, 0], ["K", "4h", 0.1765, 0.6765, 0.5], ["Pd", "2d", 0, 0.5, 0], ["F", "2b", 0, 0, 0.5], ["F", "8k", 0.3703, 0.8703, 0.2286]], "relaxed_in": "r²SCAN", "before_relaxation": {"source": "a guess, made by putting other elements into another crystal's structure, with its cell estimated from like compounds, by learned potentials and a fit to DFT's volumes", "space_group": "P4/mbm", "cell": {"a": 7.364, "c": 6.255}, "sites": [["Fr", "2a", 0, 0, 0], ["K", "4h", 0.1751, 0.6751, 0.5], ["Pd", "2d", 0, 0.5, 0], ["F", "2b", 0, 0, 0.5], ["F", "8k", 0.3678, 0.8678, 0.227]]}}, "values": {"formation_energy_eV_per_atom": -2.499, "energy_above_hull_meV_per_atom": 0, "band_gap_eV": 2.75, "gap_is_direct": true, "least_direct_gap_eV": 2.75, "density_g_per_cm3": 4.91, "volume_Å3_per_atom": 18.89, "magnetic_order": "none", "formation_energy_with_spin_orbit_eV_per_atom": -2.501, "band_gap_with_spin_orbit_eV": 2.62, "least_direct_gap_with_spin_orbit_eV": 2.62, "dimensions_of_bonding": 3, "is_polar": false, "nearest_neighbours_Å": {"Pd–F": 1.96, "K–F": 2.64, "Fr–F": 3.11}, "neighbours": {"Fr": "10 F (2 at 3.11 and 8 at 3.23 Å)", "K": "8 F (2 at 2.64, 2 at 2.72 and 4 at 2.84 Å)", "Pd": "4 F at 1.96 Å [PdF₄ square]", "F1": "4 K at 2.72 Å and 2 Fr at 3.11 Å", "F2": "1 Pd at 1.96 Å, 3 K (1 at 2.64 and 2 at 2.84 Å) and 2 Fr at 3.23 Å"}, "shortest_distances_of_other_pairs_Å": {"K–Pd": 3.62, "K–K": 3.69, "Fr–Pd": 3.7}, "lowest_mixture_of_other_formulas": [{"formula": "Fr2PdF4", "space_group": "P4/mmm", "share_of_atoms": 0.389, "formation_energy_eV_per_atom": -2.331, "structure_is_by_analogy": true}, {"formula": "K2PdF4", "space_group": "C2/m", "share_of_atoms": 0.389, "formation_energy_eV_per_atom": -2.387, "structure_is_from": "the Materials Project"}, {"formula": "KF", "space_group": "Fm-3m", "share_of_atoms": 0.222, "formation_energy_eV_per_atom": -2.929, "structure_is_from": "the Materials Project"}], "energy_above_that_mixture_meV_per_atom": -14}, "notes_on_the_results": {"notes": ["The formation energy is relative to bcc Fr (a calculated form, as the solid has never been made), bcc K, fcc Pd (ferromagnetic in r²SCAN, unlike the real metal; the moments lower that metal by about 10 meV per Pd atom) and F₂ molecules.", "The relaxed crystal is itself among the listed phases, one built by analogy with a form of CsK₂PdF₅.", "No moments survive from a start with parallel spins.", "The band gap is direct, at A. The valence bands are as high at Z, to within 0.01 eV. The conduction bands are as low at R, to within 0.01 eV."]}, "run_times": {"relaxation_and_ground_state": ["The learned potential PET-MAD, first guess at the structure, which DFT may not use (18 atoms): 14 s on 4 vCPUs (AMD EPYC).", "r²SCAN single point, 3 runs (18 atoms): from 11 s (16 k-points) to 36 s (36 k-points, spin-polarised) on 4 vCPUs (Intel Xeon), summing to 69 s.", "r²SCAN relaxation (18 atoms, 36 k-points, 5 steps): 48 s on 4 vCPUs (Intel Xeon).", "r²SCAN single point with band energies (18 atoms, 36 k-points, bands at 37 k-points): 9 s on 16 vCPUs (Intel Xeon).", "r²SCAN single point with band energies (18 atoms, 36 k-points, bands at 23 k-points): 25 s on 4 vCPUs (Intel Xeon).", "r²SCAN+SOC single point with band energies, 2 runs (18 atoms, 16 k-points): 59 s (bands at 11 k-points) and 6.1 min (with a search for the band edges over many further k-points) on 16 vCPUs (Intel Xeon).", "Together these used 2.1 vCPU-hours."]}}